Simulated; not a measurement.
{"formula": "Ac3Ta2N5S2", "space_group": "I4/mmm", "property": "electric field gradients and quadrupole couplings", "method": {"name": "r²SCAN", "program": "dft", "known_error": "In our tests on 74 crystals, 83 quadrupole couplings of various elements lay typically 10% from the measured ones, and within 25% four times in five, though small ones can be far off."}, "notes": ["The gradients are for atoms at rest. Vzz is the tensor's principal value of largest size. A coupling is the size of eQVzz/h, for the isotope's tabulated quadrupole moment Q (Stone, IAEA, INDC(NDS)-0833, 2021). A site's number counts its element's sites in the structure's order.", "Spin–orbit coupling is left out, which can move the gradients at and beside Ta. In our tests it moved some heavy elements' by next to nothing, and Bi's in Bi₂Se₃ by over half.", "We haven't compared a gradient at Ac1 and Ac2 with measurement, so the known error doesn't cover it."], "structure": {"cell": {"a": 4.163, "c": 23.777}, "sites": [["Ac", "2a", 0, 0, 0], ["Ac", "4e", 0, 0, 0.1662], ["Ta", "4e", 0, 0, 0.4176], ["N", "2b", 0, 0, 0.5], ["N", "8g", 0, 0.5, 0.0901], ["S", "4e", 0, 0, 0.2998]], "relaxed_in": "r²SCAN", "starting_structure": "a calculated one from the Alexandria database"}, "values": {"sites": {"Ac1": {"Vzz_1e21_V_per_m2": -4.9, "asymmetry": 0.0}, "Ac2": {"Vzz_1e21_V_per_m2": 5.41, "asymmetry": 0.0}, "Ta": {"Vzz_1e21_V_per_m2": 34.3, "asymmetry": 0.0, "isotope": "181Ta", "quadrupole_coupling_size_MHz": 2631, "highest_NQR_line_MHz": 564}, "N1": {"Vzz_1e21_V_per_m2": -1.71, "asymmetry": 0.0, "Vzz_axis": "along c (towards a neighbouring Ta)", "isotope": "14N", "quadrupole_coupling_size_MHz": 0.844, "highest_NQR_line_MHz": 0.633}, "N2": {"Vzz_1e21_V_per_m2": 1.66, "asymmetry": 0.76, "Vzz_axis": "along c", "isotope": "14N", "quadrupole_coupling_size_MHz": 0.822, "highest_NQR_line_MHz": 0.772}, "S": {"Vzz_1e21_V_per_m2": 3.07, "asymmetry": 0.0, "isotope": "33S", "quadrupole_coupling_size_MHz": 5.14, "highest_NQR_line_MHz": 2.57}}}, "ground_state": {"method": "r²SCAN", "program": "dft", "energy_above_hull_meV_per_atom": 0, "magnetic_order": "none"}, "notes_on_the_results": {"notes": ["By Löwdin's projections, N1's p orbital along the axis of Vzz holds 1.39 electrons, and the two across it 1.38 each on average; N2's p orbital along the axis of Vzz holds 1.36 electrons, and the two across it 1.41 each on average. These counts move charge from anions to cations, so they compare only between sites with like neighbours, and to about 0.03 electron. In our tests an imbalance of under 0.2 electron followed the gradient poorly.", "The remaining notes are on the crystal's structure and ground state.", "At its size, the gap in r²SCAN is typically 20 to 40% too narrow, by our tests, and can be under half the real one."]}, "run_times": {"this_property": ["r²SCAN single point with electric field gradients (12 atoms, 243 k-points): 25 s on 4 vCPUs (Intel Xeon).", "r²SCAN single point (12 atoms, 243 k-points): 24 s on 4 vCPUs (Intel Xeon).", "Together these used 3.3 vCPU-minutes."]}}